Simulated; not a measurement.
{"series": "The size of O on a site of C in metals", "what_changes": "the host", "about": "These values are gathered from the members' own records, and the series may have further members that aren't given here. A pair of members is compared in the methods that have both. The methods disagree on it if two put it in opposite orders, each by more than any stated margin, and it's otherwise too close to tell if one is within that margin. Signs are counted likewise. A percentage is null where the mean size is within the margin. Agreement between methods doesn't show that they're right.", "quantities": [{"quantity": "the relaxation volume, in Å³", "methods_and_checks": ["Plane-wave PAW DFT, from supercells' stresses, with each method on its own lattice. On about 4×4×4 k-points the main method (PBEsol, or RPBE in Fe, Co and Ni) missed 63 measured volumes of solutes and vacancies in elemental metals by just over 25% of their mean size on average, with every clear sign right, which narrowly fails a mark that was set beforehand. It was worst in iron and for both vacancies that were checked, whose contractions came out about twice the measured ones. No compound was checked. The series' departures from straight lines depend on the k-mesh, and are unsure."], "members": [{"member": "rock-salt TaC", "PBEsol": 1.3, "r²SCAN": 1.5, "RPBE": 2.0}, {"member": "rock-salt TiC", "PBEsol": -0.6, "r²SCAN": -0.8, "RPBE": -0.3}], "agreement": {"margin": 0.7, "all methods": {"on_each_member's_sign": {"agree": 1, "disagree": 0, "too_close_to_tell": 1}, "on_each_pair's_order": {"agree": 1, "disagree": 0}}, "r²SCAN against PBEsol": {"on_each_member's_sign": {"agree": 1, "disagree": 0, "too_close_to_tell": 1}, "on_each_pair's_order": {"agree": 1, "disagree": 0}, "mean_difference": 0.0, "mean_absolute_difference_as_percent_of_the_mean_size": 21.1, "mean_absolute_difference_in_changes_between_members_as_percent_of_their_mean_size": 21.1}, "RPBE against PBEsol": {"on_each_member's_sign": {"agree": 1, "disagree": 0, "too_close_to_tell": 1}, "on_each_pair's_order": {"agree": 1, "disagree": 0}, "mean_difference": 0.5, "mean_absolute_difference_as_percent_of_the_mean_size": 52.6, "mean_absolute_difference_in_changes_between_members_as_percent_of_their_mean_size": 21.1}}}]}